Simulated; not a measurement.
{"formula": "Ni8As2P", "space_group": "C2/m", "property": "electric field gradients and quadrupole couplings", "method": {"name": "r²SCAN", "program": "our DFT code", "known_error": "In our tests on 74 crystals, 83 quadrupole couplings of various elements lay typically 10% from the measured ones, and within 25% four times in five, though small ones can be far off."}, "notes": ["The gradients are for atoms at rest. Vzz is the tensor's principal value of largest size. A coupling is the size of eQVzz/h, for the isotope's tabulated quadrupole moment Q (Stone, IAEA, INDC(NDS)-0833, 2021). A site's number counts its element's sites in the structure's order.", "The gradient at Ni1, Ni2, Ni3 and Ni4 is less sure than the known error says. In our repeats of gradients over 0.3 × 10²¹ V/m² that passed our other checks, our DFT code's and VASP's sizes differed by over a quarter at 17 of 48 sites of Ni and 12 of 44 of Ir, against 4% of all others."], "caution": "Some of these results are doubtful; see the notes after them.", "structure": {"cell": {"a": 12.767, "b": 3.754, "c": 5.722, "beta": 114.22}, "sites": [["Ni", "4i", 0.0856, 0, 0.4309], ["Ni", "4i", 0.166, 0, 0.939], ["Ni", "4i", 0.3085, 0, 0.7141], ["Ni", "4i", 0.4716, 0, 0.181], ["As", "4i", 0.3255, 0, 0.3264], ["P", "2a", 0, 0, 0]], "relaxed_in": "r²SCAN", "starting_structure": "a calculated one from the Alexandria database"}, "values": {"sites": {"Ni1": {"Vzz_1e21_V_per_m2": -3.69, "asymmetry": 0.58, "isotope": "61Ni", "quadrupole_coupling_size_MHz": 14.4, "highest_NQR_line_MHz": 7.62}, "Ni2": {"Vzz_1e21_V_per_m2": 1.22, "asymmetry": 0.51, "isotope": "61Ni", "quadrupole_coupling_size_MHz": 4.76, "highest_NQR_line_MHz": 2.48}, "Ni3": {"Vzz_1e21_V_per_m2": -1.61, "asymmetry": 0.29, "isotope": "61Ni", "quadrupole_coupling_size_MHz": 6.32, "highest_NQR_line_MHz": 3.2}, "Ni4": {"Vzz_1e21_V_per_m2": -2.89, "asymmetry": 0.49, "isotope": "61Ni", "quadrupole_coupling_size_MHz": 11.3, "highest_NQR_line_MHz": 5.88}, "As": {"Vzz_1e21_V_per_m2": 2.09, "asymmetry": 0.86, "Vzz_axis": "at 43° to its shortest bond (to Ni)", "isotope": "75As", "quadrupole_coupling_size_MHz": 15.7, "highest_NQR_line_MHz": 8.76}, "P": {"Vzz_1e21_V_per_m2": 2.62, "asymmetry": 0.77}}}, "ground_state": {"method": "r²SCAN", "program": "our DFT code", "energy_above_hull_meV_per_atom": 34, "magnetic_order": "none"}, "notes_on_the_results": {"notes": ["By Löwdin's projections, As's p orbital along the axis of Vzz holds 1.29 electrons, and the two across it 1.31 each on average. These counts move charge from anions to cations, so they compare only between sites with like neighbours, and to about 0.03 electron. In our tests an imbalance of under 0.2 electron followed the gradient poorly.", "At Ni1, Ni2, Ni3, Ni4 and P, a coarser mesh of k-points may change the gradient by up to a quarter, or by 0.04 × 10²¹ V/m² where it is small.", "Where the asymmetry is near 1, Vzz's sign and axis say little."]}, "run_times": {"this_property": ["Our DFT code, r²SCAN single point with electric field gradients, 2 runs (11 atoms): 28 s (972 k-points) and 48 s (1,536 k-points) on 16 vCPUs (AMD EPYC).", "Our DFT code, r²SCAN single point (11 atoms, 972 k-points): 42 s on 16 vCPUs (AMD EPYC).", "Together these used 31 vCPU-minutes."]}}